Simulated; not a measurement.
{"formula": "HfTiCu2", "space_group": "Pmmn", "property": "electric field gradients and quadrupole couplings", "method": {"name": "r²SCAN", "program": "dft", "known_error": "In our tests on 74 crystals, none a known magnet or with a U, 83 quadrupole couplings lay typically 10% from the measured ones, but small ones can be far off, and in four salts with nearly degenerate d orbitals Fe's Mössbauer splittings were mostly 1.6 to 3 times too large."}, "notes": ["The gradients are for atoms at rest. Vzz is the tensor's principal value of largest size. A coupling is the size of eQVzz/h, for the isotope's tabulated quadrupole moment Q (Stone, IAEA, INDC(NDS)-0833, 2021).", "Spin–orbit coupling is left out, which can move the gradients at and beside Hf. In our tests it moved some heavy elements' by next to nothing, and Bi's in Bi₂Se₃ by over half.", "The gradients are those of the magnetic state, whose order, uneven filling of the orbitals or slight distortion can give a site a gradient or an asymmetry that the structure's symmetry forbids. Where it makes a site's atoms differ, the largest is given. An NQR line leaves out the hyperfine field of that order, which would split it.", "The remaining notes are on the crystal's structure and ground state.", "r²SCAN can give a metal moments that are too large, or that the real one lacks, and can choose the wrong order."], "caution": "Some of these results are doubtful; see the notes after them.", "values": {"sites": {"Hf": {"Vzz_1e21_V_per_m2": -3.84, "asymmetry": 0.04, "isotope": "177Hf", "quadrupole_coupling_size_MHz": 313, "highest_NQR_line_MHz": 67.0}, "Ti": {"Vzz_1e21_V_per_m2": 0.38, "asymmetry": 0.08, "isotope": "49Ti", "quadrupole_coupling_size_MHz": 2.29, "highest_NQR_line_MHz": 0.49}, "Cu": {"Vzz_1e21_V_per_m2": 1.44, "asymmetry": 0.23, "Vzz_axis": "towards a neighbouring Cu", "isotope": "63Cu", "quadrupole_coupling_size_MHz": 7.65, "highest_NQR_line_MHz": 3.86}}}, "structure": {"origin_choice": 2, "cell": {"a": 4.413, "b": 6.008, "c": 4.681}, "sites": [["Hf", "2a", 0.25, 0.25, 0.2099], ["Ti", "2b", 0.25, 0.75, 0.2247], ["Cu", "4e", 0.25, 0.0044, 0.6859]], "relaxed_in": "r²SCAN", "starting_structure": "a calculated one from the Alexandria database"}, "ground_state": {"method": "r²SCAN", "program": "dft", "energy_above_hull_meV_per_atom": 55, "magnetic_order": "ferromagnetic"}, "notes_on_the_results": {"notes": ["By Löwdin's projections, Cu's d orbitals hold 9.63 electrons, and dxy + dx²−y² − (dxz + dyz)/2 − dz² is −0.02, with z along the axis of Vzz. These counts move charge from anions to cations, so they compare only between sites with like neighbours, and to about 0.03 electron. A positive imbalance makes Vzz more positive, but uneven p orbitals, which aren't counted, often outweigh it.", "At Hf and Ti, a coarser mesh of k-points may change the gradient by up to a quarter, or by 0.04 × 10²¹ V/m² where it is small."]}, "run_times": {"this_property": ["r²SCAN single point with electric field gradients, 2 runs (8 atoms, spin-polarised): 75 s (1,512 k-points) and 3.9 min (3,120 k-points) on 16 vCPUs (Intel Xeon).", "r²SCAN single point (8 atoms, 672 k-points, spin-polarised): 58 s on 16 vCPUs (Intel Xeon).", "Together these used 97 vCPU-minutes."]}}